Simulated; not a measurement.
{"formula": "YNi4Au", "space_group": "F-43m", "property": "magnetocrystalline anisotropy and orbital moments", "method": {"name": "r²SCAN with spin–orbit coupling, by second variation with a local stand-in for r²SCAN's exchange–correlation kernel in the spins' response", "program": "dft", "known_error": "We haven't tested its orbital moments against measurements."}, "notes": ["Orbital moments are means over a site's atoms, within atomic spheres, in second variation, and positive where parallel to the atom's spin.", "The finest k-mesh has 512 points, with 57 empty bands and a smearing of 0.1 eV."], "caution": "The crystal's structure or ground state is in some doubt; see the notes after the results.", "values": {"anisotropy_constant_MJ_per_m3": null, "spin_magnetisation_T": 0.19, "orbital_moments_μB": {"spins along a": {"Ni": 0.033}}}, "structure": {"cell": {"a": 6.924}, "sites": [["Y", "4a", 0, 0, 0], ["Ni", "16e", 0.624, 0.624, 0.624], ["Au", "4c", 0.25, 0.25, 0.25]], "relaxed_in": "r²SCAN", "starting_structure": "a calculated one, made by putting other elements into a structure from the Materials Project or the Crystallography Open Database and relaxing it with the learned potential PET-OMat"}, "ground_state": {"method": "r²SCAN", "program": "dft", "energy_above_hull_meV_per_atom": 32, "magnetic_order": "ferromagnetic"}, "notes_on_the_results": {"notes": ["Spin–orbit coupling is added to the collinear state by second variation. In r²SCAN the spin moments within atomic spheres are Y −0.07, Ni 0.41 μB.", "The crystal and its order are cubic, so to second order in the coupling no direction is favoured. The fourth-order constant that is left isn't calculated. In a metal it is usually some hundredths of a MJ/m³, but can be much more where an atom has a large orbital moment.", "The remaining notes are on the crystal's structure and ground state.", "DFT often gives a metal weak moments that the real one lacks, so this one's may not be real."]}, "run_times": {"this_property": ["r²SCAN single point with force-theorem magnetic anisotropy (6 atoms, 8×8×8 k-mesh, spin-polarised): 50 s on 4 vCPUs (AMD EPYC)."]}}